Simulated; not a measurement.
{"formula": "LiGeNbO5", "space_group": "Pnma", "property": "Bader charges", "method": {"name": "r²SCAN, with Bader's analysis of the density", "program": "our DFT code", "known_error": "In our tests on over 100 crystals, our DFT code's and VASP's mean charges of an element differed by 0.01 e in the median, and by about 0.3 e at most, in perchlorates, where our DFT code's match a calculation with all the electrons."}, "notes": ["Sites are numbered by element in the order of the structure's list, and are given only where an element's atoms differ by 0.05 e or more.", "A Bader charge is not an oxidation state: in a salt it's usually smaller, and in an alloy it also counts how the atoms share the space.", "Our own script averages the atoms' charges, and gives any maximum of the density on a bond between two like atoms of a non-metal or metalloid to those atoms.", "The remaining notes are on the crystal's structure and ground state.", "In a wide-gap oxide of Ti, V, Nb, Ta, Mo or W, the gap in r²SCAN is typically 0 to 15% below the measured edge of absorption, by our tests."], "structure": {"cell": {"a": 7.77, "b": 6.713, "c": 7.519}, "sites": [["Li", "4a", 0, 0, 0], ["Ge", "4c", 0.1304, 0.25, 0.3671], ["Nb", "4c", 0.3381, 0.25, 0.7729], ["O", "4c", 0.1148, 0.25, 0.8369], ["O", "4c", 0.3152, 0.25, 0.4997], ["O", "4c", 0.444, 0.25, 0.0008], ["O", "8d", 0.1245, 0.0399, 0.232]], "relaxed_in": "r²SCAN", "starting_structure": "a measured one from the Crystallography Open Database"}, "values": {"mean_charges_e": {"Li": 0.91, "Ge": 2.52, "Nb": 2.89, "O": -1.27}, "charges_of_unlike_sites_e": {"O1": -1.18, "O2": -1.33, "O3": -1.22, "O4": -1.3}, "mean_basin_volumes_Å3": {"Li": 3.2, "Ge": 7.8, "Nb": 9.2, "O": 15.6}}, "ground_state": {"method": "r²SCAN", "program": "our DFT code", "energy_above_hull_meV_per_atom": 5, "magnetic_order": "none"}, "run_times": {"this_property": ["Our DFT code, r²SCAN single point with Bader charges (32 atoms, 96 k-points): 15 s on 16 vCPUs (AMD EPYC)."]}}